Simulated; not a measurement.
{"formula": "Y6SbO12", "space_group": "R-3", "property": "a calculation that gave no result", "of": {"calculation": "the phonons' Boltzmann equation", "settings": {"functional": "r2SCAN", "temperature": 300, "grain": 100}}, "method": {"name": "the phonons' Boltzmann equation, for the crystal as relaxed in r²SCAN", "program": "dft"}, "notes": ["The remaining notes are on the crystal's structure and ground state.", "r²SCAN can give a metal moments that are too large, or that the real one lacks, and can choose the wrong order."], "caution": "The crystal's structure or ground state is in some doubt; see the notes after the results.", "structure": {"cell": {"a": 9.8, "c": 9.296}, "sites": [["Y", "18f", 0.0485, 0.259, 0.6501], ["Sb", "3a", 0, 0, 0], ["O", "18f", 0.0359, 0.2234, 0.4009], ["O", "18f", 0.0418, 0.1926, 0.8895]], "relaxed_in": "r²SCAN", "starting_structure": "a calculated one from the Alexandria database"}, "ground_state": {"method": "r²SCAN", "program": "dft", "energy_above_hull_meV_per_atom": 27, "magnetic_order": "ferromagnetic"}, "notes_on_the_results": {"notes": ["The conductivity isn't settled, since in 2 of the first 2 pairs of displaced supercells the electrons settled with other magnetic moments than the crystal's at rest. The supercells have other k-points and another smearing than the ground state, which can change a metal's moments too.", "The remaining notes are on the crystal's structure and ground state.", "The ground state's Fermi level lies about 0.1 eV below a gap of about 4.3 eV, with 1 hole between them for every 19 atoms. The crystal's carriers and moments are those of holes in its anions' p bands. A functional without exact exchange spreads such holes too far, and so can a hybrid on the same symmetric structure. A real crystal would probably trap them, on single anions or in bonds between two, and not be a magnetic metal."]}, "run_times": {"this_calculation": ["Drawing of randomly displaced supercells: 2 s on 4 vCPUs (AMD EPYC).", "r²SCAN single point, 4 runs (spin-polarised): from 46 s (57 atoms, 3×3×3 k-mesh) to 84 s (95 atoms, 18 k-points) on 16 vCPUs (AMD EPYC), summing to 4.3 min.", "Together these used 69 vCPU-minutes."]}}